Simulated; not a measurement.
{"material": "amorphous Zn₁O₀.₇₃N₀.₁₈ on monolayer WS₂", "family": "amorphous insulators on monolayer channels", "design": {"channel": "WS2", "host": "Zn", "guest": null, "share": 0.3, "nitrogen": 0.2}, "what": "one periodic stack of amorphous Zn₁O₀.₇₃N₀.₁₈ and monolayer WS₂, with two interfaces", "formula": "W12Zn84H8N16O64S24", "method": "A stack is periodic, with one perfect trigonal prismatic sheet of 12 formula units between the two faces of a film of the insulator. The film was melted and quenched alone by the learned potential PET-MAD, with every mass set to 25 u, and four hydrogens on each face, which extra anions balance (two H₂O in an oxide). Restraints kept it within 21 Å, the anions apart, and each hydrogen on an anion near its face. That potential, with D3's dispersion, laid the sheet on the film and set the stack's height. Then r²SCAN+rVV10 relaxed its atoms for up to about eight steps at Γ, and r²SCAN at one other k-point lined up the sheet and the film's middle by the potentials at their atoms. The insulator's edges are medians over 5 cells of the glass alone, which PET-MAD quenched and r²SCAN relaxed. They are from PBE0 with 1/ε∞ of exact exchange, in one snapshot of PET-MAD's zero-point and 300 K vibrations. The sheet is cut from the 2H crystal, as r²SCAN+rVV10 relaxes that. Its edges are the free sheet's in HSE06, each moved as spin–orbit coupling moves r²SCAN's. The code is our DFT code, but for the crystal, the spin–orbit shifts and the glass's ε∞, which are VASP's.", "check_against_measurements": {"summary": "This method failed its check, against 20 barriers for holes by photoemission on MoS₂ and WS₂ of one or more layers. A change of insulator was 1.31 eV off (root mean square), where 0.5 was allowed and predicting no change gives 1.28. The values were 1.0 eV off, and the worst, one each of TiO₂ and ZnO, 2.5 eV. Three changes of channel on silica were 0.95 eV off, against 0.57. Six conduction edges by internal photoemission were from 0.4 eV too low to 1.4 eV too high. These figures are from before hydrogen was tethered to the anions in the melt. The channel's gap, which the barrier for electrons subtracts, is unchecked, as are the density, the permittivity and the bonds.", "properties": {}}, "caveats": ["The barriers rest on the dipoles of the film's faces, which the potential and the assumed amount of hydrogen set, and the standard errors leave that out. The potential feels no long-range field, and nothing keeps a film unpolarised. So a stack's barriers are for the film's middle, between faces whose own can differ by 2 eV. An insulator that is grown on a sheet may meet it quite differently, and its screening of the sheet's gap isn't included.", "A stack has a gap if r²SCAN gives it over 0.3 eV at its one k-point. The others are averaged in, and the mean is unsound if they are the majority.", "By our own rule, a cell is partly crystallised if its cations' strongest Bragg peak is over half a perfect crystal's. Glassy ones have 0.15 to 0.4 of it, and some lie between.", "The hybrid's gaps of these glasses can miss those of real films by about 2 eV either way. Silica's is 9.9 eV against a measured 8.9 (Afanas'ev and Stesmans, 2000).", "The quick quench leaves defects in some films, such as molecules of water, or silicon with under four anions."], "this_stack": {"electron_barrier_ev": 0.625, "hole_barrier_ev": -0.56, "r2scan_gap_at_one_k_point_ev": 0.684}, "mean_of_all_stacks": {"electron_barrier_ev": 0.245, "hole_barrier_ev": -0.177, "percent_with_a_gap": 100.0}, "partly_crystallised": false, "strongest_bragg_peak_of_the_cations": 0.202, "closest_pair_across_without_hydrogen": {"atoms": "S–Zn", "angstrom": 2.37}, "hydrogens_on_no_anion": 0, "oxygens_with_two_or_more_hydrogens": 0, "quench_ps": 16.2, "structure_from_learned_potential": {"lattice_angstrom": [[10.97, 0.0, 0.0], [-5.485, 9.5, 0.0], [0.0, 0.0, 27.337]], "sites_fractional": [["W", 0.2428, 0.6885, 0.0459], ["S", 0.9101, 0.3562, 0.9882], ["S", 0.9115, 0.3557, 0.1022], ["W", 0.4099, 0.0217, 0.0468], ["S", 0.0767, 0.6897, 0.9885], ["S", 0.076, 0.6872, 0.1035], ["W", 0.2441, 0.1896, 0.0471], ["S", 0.9102, 0.855, 0.9887], ["S", 0.9092, 0.8552, 0.1043], ["W", 0.4104, 0.5235, 0.0465], ["S", 0.0758, 0.188, 0.9907], ["S", 0.0757, 0.1902, 0.1035], ["W", 0.576, 0.8541, 0.0465], ["S", 0.2444, 0.5231, 0.9882], ["S", 0.2424, 0.5223, 0.1034], ["W", 0.5757, 0.3541, 0.0465], ["S", 0.2431, 0.0217, 0.9899], ["S", 0.2426, 0.0216, 0.1036], ["W", 0.7434, 0.6906, 0.046], ["S", 0.4113, 0.3568, 0.9901], ["S", 0.411, 0.3567, 0.104], ["W", 0.9087, 0.0198, 0.0466], ["S", 0.5762, 0.6889, 0.9886], ["S", 0.5773, 0.6893, 0.1039], ["W", 0.7435, 0.1892, 0.0455], ["S", 0.4099, 0.8559, 0.989], ["S", 0.4092, 0.8538, 0.1039], ["W", 0.9122, 0.5226, 0.0454], ["S", 0.5744, 0.1882, 0.9892], ["S", 0.5779, 0.1882, 0.1027], ["W", 0.0748, 0.8542, 0.0466], ["S", 0.7423, 0.5211, 0.9889], ["S", 0.7452, 0.5224, 0.1016], ["W", 0.0776, 0.3575, 0.0455], ["S", 0.7419, 0.0201, 0.9897], ["S", 0.7433, 0.0239, 0.1035], ["Zn", 0.6083, 0.8629, 0.6693], ["Zn", 0.9518, 0.635, 0.4832], ["Zn", 0.2543, 0.0006, 0.6972], ["O", 0.3757, 0.0976, 0.4825], ["O", 0.4577, 0.62, 0.2205], ["Zn", 0.8911, 0.3691, 0.2422], ["Zn", 0.1368, 0.2124, 0.6208], ["O", 0.7261, 0.1871, 0.9015], ["Zn", 0.6682, 0.607, 0.5211], ["Zn", 0.2214, 0.5135, 0.8754], ["Zn", 0.7458, 0.4572, 0.1848], ["Zn", 0.575, 0.6966, 0.871], ["Zn", 0.2096, 0.0201, 0.5938], ["Zn", 0.0696, 0.2033, 0.2555], ["O", 0.5393, 0.335, 0.8551], ["N", 0.639, 0.1541, 0.7894], ["N", 0.9057, 0.0257, 0.8736], ["Zn", 0.902, 0.9399, 0.3305], ["Zn", 0.6134, 0.152, 0.2187], ["O", 0.4496, 0.1644, 0.2014], ["Zn", 0.6759, 0.7264, 0.7404], ["O", 0.2377, 0.5716, 0.5804], ["Zn", 0.6712, 0.6372, 0.6257], ["Zn", 0.0697, 0.1786, 0.9022], ["O", 0.7356, 0.6792, 0.8705], ["O", 0.9021, 0.035, 0.222], ["Zn", 0.8294, 0.1065, 0.4949], ["N", 0.4305, 0.8596, 0.5167], ["O", 0.7248, 0.2351, 0.6045], ["Zn", 0.3158, 0.161, 0.4227], ["Zn", 0.5764, 0.955, 0.7909], ["Zn", 0.9754, 0.6518, 0.7019], ["N", 0.0888, 0.6586, 0.3291], ["Zn", 0.5277, 0.0858, 0.6207], ["O", 0.6405, 0.1977, 0.3826], ["O", 0.3977, 0.53, 0.8592], ["Zn", 0.7001, 0.514, 0.7188], ["O", 0.3896, 0.0217, 0.8754], ["Zn", 0.8141, 0.3336, 0.7785], ["O", 0.583, 0.962, 0.2178], ["O", 0.0456, 0.8247, 0.8297], ["O", 0.8568, 0.7771, 0.2848], ["Zn", 0.8373, 0.1348, 0.6068], ["O", 0.1992, 0.673, 0.8796], ["O", 0.0858, 0.0666, 0.2942], ["O", 0.7266, 0.2343, 0.2832], ["Zn", 0.9356, 0.7196, 0.3396], ["O", 0.7155, 0.2005, 0.4919], ["Zn", 0.5297, 0.0511, 0.4956], ["N", 0.262, 0.2228, 0.8901], ["Zn", 0.7521, 0.3496, 0.5422], ["Zn", 0.3971, 0.3935, 0.3445], ["O", 0.1497, 0.1831, 0.4361], ["O", 0.942, 0.518, 0.5395], ["O", 0.5673, 0.6588, 0.5681], ["Zn", 0.7861, 0.7819, 0.4398], ["Zn", 0.1106, 0.8747, 0.413], ["Zn", 0.9152, 0.5021, 0.3681], ["Zn", 0.7908, 0.3004, 0.4311], ["O", 0.9966, 0.0393, 0.7632], ["O", 0.1788, 0.8368, 0.5752], ["Zn", 0.3634, 0.6366, 0.3765], ["Zn", 0.1914, 0.1665, 0.7515], ["N", 0.9353, 0.852, 0.3905], ["O", 0.8201, 0.0029, 0.6594], ["O", 0.4523, 0.133, 0.6802], ["Zn", 0.7368, 0.0222, 0.8928], ["N", 0.4371, 0.8368, 0.3914], ["Zn", 0.0329, 0.642, 0.8475], ["Zn", 0.4673, 0.0338, 0.3858], ["O", 0.8283, 0.4405, 0.7201], ["Zn", 0.3234, 0.7754, 0.5812], ["O", 0.0907, 0.081, 0.5597], ["Zn", 0.3704, 0.4998, 0.5747], ["Zn", 0.7938, 0.3926, 0.6496], ["Zn", 0.1001, 0.4588, 0.3306], ["O", 0.2581, 0.3115, 0.2189], ["Zn", 0.9836, 0.6786, 0.5863], ["Zn", 0.8886, 0.3509, 0.8788], ["O", 0.0643, 0.3746, 0.2638], ["O", 0.1609, 0.8094, 0.7228], ["O", 0.6633, 0.8959, 0.7428], ["O", 0.6455, 0.4554, 0.6497], ["O", 0.7696, 0.2974, 0.1839], ["Zn", 0.2776, 0.4978, 0.25], ["Zn", 0.8517, 0.0656, 0.7266], ["O", 0.3408, 0.3707, 0.52], ["O", 0.0258, 0.304, 0.611], ["Zn", 0.2849, 0.009, 0.2046], ["O", 0.6321, 0.4153, 0.5156], ["Zn", 0.0598, 0.4294, 0.5472], ["O", 0.7817, 0.9902, 0.5535], ["Zn", 0.4488, 0.3212, 0.2365], ["N", 0.8683, 0.4734, 0.8336], ["Zn", 0.5955, 0.1816, 0.8554], ["Zn", 0.927, 0.8919, 0.6646], ["Zn", 0.7036, 0.9781, 0.2671], ["Zn", 0.722, 0.5221, 0.834], ["Zn", 0.9755, 0.0404, 0.4167], ["Zn", 0.1141, 0.3978, 0.7419], ["Zn", 0.4423, 0.2654, 0.5265], ["O", 0.2417, 0.6675, 0.2202], ["Zn", 0.1177, 0.5007, 0.6418], ["Zn", 0.1486, 0.2171, 0.5069], ["O", 0.5674, 0.8667, 0.8632], ["Zn", 0.3754, 0.8289, 0.8651], ["Zn", 0.3311, 0.1556, 0.8381], ["Zn", 0.401, 0.4825, 0.4575], ["O", 0.3063, 0.5002, 0.3245], ["Zn", 0.2279, 0.9002, 0.7927], ["N", 0.2748, 0.5455, 0.4378], ["O", 0.9805, 0.5649, 0.6406], ["Zn", 0.2757, 0.717, 0.7354], ["O", 0.4453, 0.3626, 0.4116], ["Zn", 0.9869, 0.9131, 0.2394], ["Zn", 0.2561, 0.9037, 0.5088], ["Zn", 0.0944, 0.3802, 0.4324], ["O", 0.1309, 0.0468, 0.6589], ["Zn", 0.5035, 0.1513, 0.7484], ["O", 0.3318, 0.3709, 0.6333], ["O", 0.1204, 0.8617, 0.2204], ["Zn", 0.5809, 0.8448, 0.5537], ["N", 0.3118, 0.0965, 0.7717], ["Zn", 0.6418, 0.4628, 0.4314], ["Zn", 0.3686, 0.5051, 0.6878], ["Zn", 0.4213, 0.4564, 0.7997], ["O", 0.0568, 0.3357, 0.872], ["O", 0.7842, 0.9746, 0.44], ["Zn", 0.6389, 0.9167, 0.3853], ["Zn", 0.2578, 0.8025, 0.3579], ["Zn", 0.9624, 0.8456, 0.7698], ["N", 0.2229, 0.5529, 0.7017], ["O", 0.502, 0.897, 0.6207], ["O", 0.0131, 0.2863, 0.4974], ["N", 0.8548, 0.7399, 0.7157], ["O", 0.9416, 0.25, 0.7629], ["O", 0.831, 0.4994, 0.4339], ["O", 0.4116, 0.1555, 0.5862], ["Zn", 0.6172, 0.3014, 0.3237], ["O", 0.6082, 0.6198, 0.4523], ["Zn", 0.4587, 0.2942, 0.6406], ["O", 0.1423, 0.766, 0.4604], ["Zn", 0.0878, 0.6923, 0.2567], ["N", 0.9539, 0.3438, 0.3812], ["O", 0.8704, 0.7678, 0.6058], ["O", 0.8664, 0.7551, 0.5033], ["O", 0.7565, 0.5086, 0.3361], ["O", 0.2819, 0.3658, 0.7505], ["Zn", 0.9029, 0.854, 0.8677], ["O", 0.5594, 0.664, 0.6781], ["Zn", 0.8092, 0.1891, 0.3417], ["O", 0.3645, 0.8334, 0.79], ["N", 0.7647, 0.9963, 0.3309], ["Zn", 0.3401, 0.7311, 0.4629], ["O", 0.6144, 0.4962, 0.2179], ["O", 0.61, 0.5409, 0.7757], ["N", 0.2779, 0.0002, 0.3749], ["Zn", 0.2648, 0.1027, 0.3197], ["O", 0.904, 0.5541, 0.2333], ["Zn", 0.7512, 0.5764, 0.2695], ["Zn", 0.447, 0.781, 0.2039], ["Zn", 0.9049, 0.9035, 0.5521], ["N", 0.4343, 0.2749, 0.3049], ["Zn", 0.9526, 0.1419, 0.817], ["H", 0.5279, 0.5895, 0.2153], ["H", 0.2509, 0.3186, 0.1837], ["H", 0.8775, 0.0428, 0.1887], ["H", 0.1927, 0.63, 0.1896], ["H", 0.2964, 0.1975, 0.9208], ["H", 0.527, 0.3581, 0.8881], ["H", 0.3199, 0.3302, 0.8884], ["H", 0.3688, 0.0246, 0.9096]]}, "structure_after_r2scan": {"lattice_angstrom": [[10.97, 0.0, 0.0], [-5.485, 9.5, 0.0], [0.0, 0.0, 27.337]], "sites_fractional": [["W", 0.2519, 0.6831, 0.0463], ["S", 0.9193, 0.35, 0.9883], ["S", 0.9204, 0.3498, 0.1038], ["W", 0.4201, 0.0172, 0.047], ["S", 0.0861, 0.6837, 0.9886], ["S", 0.0857, 0.6824, 0.1042], ["W", 0.2543, 0.1843, 0.0473], ["S", 0.9189, 0.8495, 0.9888], ["S", 0.9189, 0.8492, 0.1046], ["W", 0.4206, 0.5179, 0.0474], ["S", 0.0852, 0.1825, 0.9909], ["S", 0.0855, 0.1842, 0.1039], ["W", 0.5854, 0.8492, 0.0472], ["S", 0.2545, 0.5177, 0.9888], ["S", 0.2518, 0.5167, 0.1042], ["W", 0.5856, 0.3476, 0.0474], ["S", 0.2527, 0.0164, 0.9898], ["S", 0.2518, 0.0157, 0.104], ["W", 0.7526, 0.6845, 0.0463], ["S", 0.4223, 0.3523, 0.9907], ["S", 0.4203, 0.3506, 0.1051], ["W", 0.918, 0.0147, 0.047], ["S", 0.5856, 0.6837, 0.9891], ["S", 0.5873, 0.684, 0.1047], ["W", 0.7531, 0.1843, 0.0463], ["S", 0.4195, 0.8502, 0.9893], ["S", 0.418, 0.8484, 0.1044], ["W", 0.9213, 0.516, 0.046], ["S", 0.5852, 0.1831, 0.9892], ["S", 0.5875, 0.1818, 0.1043], ["W", 0.0846, 0.8486, 0.0467], ["S", 0.7519, 0.5155, 0.9892], ["S", 0.7552, 0.5176, 0.1023], ["W", 0.0861, 0.3518, 0.046], ["S", 0.7515, 0.0151, 0.9899], ["S", 0.7525, 0.0176, 0.1043], ["Zn", 0.6054, 0.8629, 0.6699], ["Zn", 0.9457, 0.6354, 0.4823], ["Zn", 0.2628, 0.9956, 0.6949], ["O", 0.3697, 0.0966, 0.4831], ["O", 0.4423, 0.6125, 0.2122], ["Zn", 0.8909, 0.3744, 0.243], ["Zn", 0.1349, 0.2165, 0.6209], ["O", 0.7328, 0.1854, 0.9031], ["Zn", 0.6634, 0.6099, 0.5219], ["Zn", 0.2252, 0.5146, 0.8699], ["Zn", 0.7441, 0.4571, 0.1861], ["Zn", 0.5792, 0.6939, 0.8636], ["Zn", 0.2069, 0.0231, 0.5949], ["Zn", 0.0655, 0.2067, 0.2583], ["O", 0.5503, 0.3361, 0.8587], ["N", 0.6408, 0.156, 0.7911], ["N", 0.9132, 0.0258, 0.8739], ["Zn", 0.8919, 0.9385, 0.331], ["Zn", 0.6126, 0.1577, 0.2192], ["O", 0.4484, 0.1675, 0.1989], ["Zn", 0.6778, 0.7271, 0.7408], ["O", 0.2335, 0.5712, 0.5797], ["Zn", 0.6693, 0.6388, 0.6263], ["Zn", 0.0772, 0.1801, 0.9013], ["O", 0.74, 0.6779, 0.8709], ["O", 0.8991, 0.04, 0.2223], ["Zn", 0.8235, 0.1072, 0.4955], ["N", 0.4259, 0.8595, 0.5176], ["O", 0.7222, 0.2355, 0.6037], ["Zn", 0.3094, 0.1594, 0.4234], ["Zn", 0.5781, 0.9581, 0.7903], ["Zn", 0.9765, 0.6513, 0.7015], ["N", 0.0812, 0.6577, 0.3301], ["Zn", 0.5262, 0.0858, 0.6194], ["O", 0.6367, 0.2012, 0.3818], ["O", 0.3994, 0.5295, 0.8533], ["Zn", 0.7015, 0.5151, 0.7177], ["O", 0.3913, 0.0221, 0.8751], ["Zn", 0.815, 0.3327, 0.7777], ["O", 0.5856, 0.9674, 0.2149], ["O", 0.0521, 0.8258, 0.8292], ["O", 0.8513, 0.7785, 0.2838], ["Zn", 0.8348, 0.1352, 0.607], ["O", 0.2042, 0.6734, 0.8809], ["O", 0.0789, 0.0666, 0.295], ["O", 0.7237, 0.2383, 0.2818], ["Zn", 0.9253, 0.7189, 0.3407], ["O", 0.7094, 0.2007, 0.4919], ["Zn", 0.5241, 0.0506, 0.4959], ["N", 0.2716, 0.2302, 0.8915], ["Zn", 0.747, 0.3508, 0.5417], ["Zn", 0.3949, 0.3949, 0.3449], ["O", 0.1423, 0.1788, 0.4375], ["O", 0.9368, 0.5194, 0.5392], ["O", 0.5636, 0.6597, 0.5696], ["Zn", 0.7767, 0.7807, 0.4399], ["Zn", 0.1028, 0.8789, 0.4137], ["Zn", 0.9048, 0.5002, 0.3683], ["Zn", 0.7868, 0.2993, 0.4312], ["O", 0.9971, 0.0353, 0.7625], ["O", 0.175, 0.8392, 0.5768], ["Zn", 0.364, 0.6404, 0.3767], ["Zn", 0.188, 0.1577, 0.7398], ["N", 0.9261, 0.8525, 0.3907], ["O", 0.818, 0.002, 0.6594], ["O", 0.4559, 0.1347, 0.6801], ["Zn", 0.7412, 0.0206, 0.8895], ["N", 0.431, 0.8388, 0.393], ["Zn", 0.0399, 0.6439, 0.8464], ["Zn", 0.4626, 0.0374, 0.3871], ["O", 0.8278, 0.4381, 0.7193], ["Zn", 0.3182, 0.775, 0.5815], ["O", 0.0861, 0.082, 0.5617], ["Zn", 0.3671, 0.5008, 0.5742], ["Zn", 0.7935, 0.3922, 0.6489], ["Zn", 0.0985, 0.4679, 0.3316], ["O", 0.252, 0.309, 0.2197], ["Zn", 0.9777, 0.6795, 0.5856], ["Zn", 0.8912, 0.3487, 0.8764], ["O", 0.0629, 0.3794, 0.2646], ["O", 0.1599, 0.8117, 0.7236], ["O", 0.6637, 0.8955, 0.7433], ["O", 0.645, 0.4559, 0.6488], ["O", 0.7717, 0.3003, 0.1825], ["Zn", 0.2741, 0.4984, 0.251], ["Zn", 0.8522, 0.0641, 0.7264], ["O", 0.3338, 0.3698, 0.5201], ["O", 0.0219, 0.3053, 0.6119], ["Zn", 0.2857, 0.0139, 0.2097], ["O", 0.6251, 0.416, 0.5156], ["Zn", 0.0541, 0.4306, 0.5473], ["O", 0.777, 0.9903, 0.5537], ["Zn", 0.4448, 0.3241, 0.2356], ["N", 0.8749, 0.4752, 0.8325], ["Zn", 0.5969, 0.1791, 0.8577], ["Zn", 0.926, 0.8924, 0.6651], ["Zn", 0.708, 0.9882, 0.2653], ["Zn", 0.7254, 0.5201, 0.8329], ["Zn", 0.9664, 0.0428, 0.4166], ["Zn", 0.1113, 0.3956, 0.7402], ["Zn", 0.4349, 0.2645, 0.5267], ["O", 0.2414, 0.6767, 0.2237], ["Zn", 0.1156, 0.5039, 0.6414], ["Zn", 0.1414, 0.2161, 0.5077], ["O", 0.5704, 0.8645, 0.8625], ["Zn", 0.3786, 0.8306, 0.8641], ["Zn", 0.3392, 0.172, 0.8359], ["Zn", 0.3923, 0.48, 0.4573], ["O", 0.3069, 0.5049, 0.324], ["Zn", 0.2362, 0.9123, 0.7932], ["N", 0.2687, 0.5465, 0.4374], ["O", 0.9785, 0.5668, 0.6398], ["Zn", 0.2736, 0.716, 0.737], ["O", 0.4393, 0.3605, 0.4117], ["Zn", 0.9848, 0.9178, 0.2404], ["Zn", 0.2501, 0.9027, 0.5095], ["Zn", 0.0878, 0.3821, 0.4327], ["O", 0.1331, 0.0542, 0.663], ["Zn", 0.5066, 0.157, 0.749], ["O", 0.3302, 0.3714, 0.6326], ["O", 0.1183, 0.8657, 0.2201], ["Zn", 0.5763, 0.8454, 0.5548], ["N", 0.3158, 0.1064, 0.7712], ["Zn", 0.6321, 0.4577, 0.4359], ["Zn", 0.3669, 0.5078, 0.6861], ["Zn", 0.4169, 0.4505, 0.7932], ["O", 0.0614, 0.3362, 0.8732], ["O", 0.7761, 0.9756, 0.4402], ["Zn", 0.6326, 0.9199, 0.3857], ["Zn", 0.2493, 0.8018, 0.3604], ["Zn", 0.9686, 0.8434, 0.7682], ["N", 0.2208, 0.5549, 0.7015], ["O", 0.4976, 0.8958, 0.6217], ["O", 0.0072, 0.2866, 0.4977], ["N", 0.8537, 0.7372, 0.7152], ["O", 0.9421, 0.2473, 0.7629], ["O", 0.8226, 0.4978, 0.4339], ["O", 0.4082, 0.1555, 0.5865], ["Zn", 0.6118, 0.3029, 0.3242], ["O", 0.6, 0.6189, 0.4535], ["Zn", 0.458, 0.2956, 0.6403], ["O", 0.1356, 0.7688, 0.4605], ["Zn", 0.082, 0.6974, 0.2592], ["N", 0.9489, 0.3451, 0.381], ["O", 0.8678, 0.7703, 0.6062], ["O", 0.8608, 0.7565, 0.5034], ["O", 0.7513, 0.511, 0.3342], ["O", 0.2756, 0.359, 0.7458], ["Zn", 0.9078, 0.8529, 0.8649], ["O", 0.5587, 0.6647, 0.6791], ["Zn", 0.8045, 0.191, 0.3416], ["O", 0.3654, 0.8362, 0.7901], ["N", 0.7566, 0.9978, 0.3304], ["Zn", 0.3372, 0.7316, 0.4635], ["O", 0.6108, 0.4984, 0.2152], ["O", 0.6115, 0.5389, 0.7759], ["N", 0.2722, 0.0003, 0.3752], ["Zn", 0.2595, 0.1046, 0.3205], ["O", 0.9018, 0.5576, 0.2326], ["Zn", 0.7446, 0.5787, 0.2686], ["Zn", 0.4462, 0.7853, 0.2101], ["Zn", 0.9, 0.9044, 0.5523], ["N", 0.4296, 0.2755, 0.3036], ["Zn", 0.9612, 0.14, 0.8156], ["H", 0.5187, 0.5894, 0.2117], ["H", 0.2402, 0.3177, 0.1851], ["H", 0.8752, 0.0503, 0.1891], ["H", 0.1937, 0.642, 0.1927], ["H", 0.3093, 0.2023, 0.9207], ["H", 0.5365, 0.3623, 0.8911], ["H", 0.3276, 0.3379, 0.8898], ["H", 0.3604, 0.0215, 0.9082]]}, "definitions": "The barrier for holes is the channel's valence edge less the insulator's, and that for electrons is the insulator's conduction edge less the channel's. By our own rule, the glass's valence edge passes over one filled level for every 20 anions, which in oxides usually puts it 0.2 to 0.7 eV under the highest, and with nitrogen can put it further. Its conduction edge passes over up to as many empty levels that are spread over fewer than ten atoms.", "run_times": ["r²SCAN and HSE06 on the channel in our DFT code, 2 runs (3 to 12 atoms): 22 to 28 s each on 16 vCPUs (AMD EPYC, Intel Xeon).", "melt, quench and vibrations of the glass with PET-MAD, 6 runs (147 atoms): 2,649 to 4,424 s each on 4 vCPUs (AMD EPYC).", "r²SCAN relaxation of the glass in our DFT code, with no result: 371 s on 16 vCPUs (AMD EPYC).", "r²SCAN relaxation of the glass in our DFT code, 5 runs (147 atoms): 238 to 810 s each on 16 vCPUs (AMD EPYC, Intel Xeon).", "levels of the glass in our DFT code, once with HSE06 and twice with dielectric-dependent PBE0, 5 runs (147 atoms): 733 to 990 s each on 16 vCPUs (AMD EPYC).", "melt and quench of the film with PET-MAD, 16 runs (172 atoms): 2,183 to 4,288 s each on 4 vCPUs (AMD EPYC).", "relaxation of the sheet on the film with PET-MAD and D3, 16 runs (208 atoms): 386 to 976 s each on 4 vCPUs (AMD EPYC, Intel Xeon).", "r²SCAN+rVV10 relaxation of the stack in our DFT code, 16 runs (208 atoms): 102 to 219 s each on 16 vCPUs (AMD EPYC, Intel Xeon)."]}